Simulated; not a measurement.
{"formula": "Y4Ga5Si2", "space_group": "P2/m", "property": "plasma frequency and Fermi velocity", "method": {"name": "r²SCAN", "program": "The DFT code and BoltzTraP2 26.3.1", "known_error": "In our tests on 28 metals, its plasma frequencies missed the measured ones by 13% in the median and were mostly too high, most of all in the magnets Fe and FeSn, at 1.7 and 2.6 times the measured."}, "notes": ["BoltzTraP2 interpolated the bands from 1806 irreducible k-points. The sums over the Fermi surface are at 300 K, without spin–orbit coupling. The plasma frequency is Drude's, unscreened. All electrons are taken to have one mean free path λ, which isn't calculated. Correlations that make electrons heavier are left out."], "structure": {"cell": {"a": 6.894, "b": 4.251, "c": 7.885, "beta": 89.66}, "sites": [["Y", "2m", 0.2538, 0, 0.6127], ["Y", "2m", 0.2791, 0, 0.1368], ["Ga", "1b", 0, 0.5, 0], ["Ga", "2n", 0.0614, 0.5, 0.3453], ["Ga", "2n", 0.3735, 0.5, 0.8808], ["Si", "2n", 0.419, 0.5, 0.3715]], "relaxed_in": "r²SCAN", "starting_structure": "a calculated one from the Alexandria database"}, "values": {"plasma_frequency_eV": 3.68, "rms_fermi_velocity_1e5_m_per_s": 4.84, "resistivity_times_mean_free_path_1e-16_ohm_m2": 18.8, "lowest_plasma_frequency_eV": 3.52, "highest_plasma_frequency_eV": 3.92, "resistivity_times_mean_free_path_along_best_axis_1e-16_ohm_m2": 17.5, "resistivity_times_mean_free_path_along_worst_axis_1e-16_ohm_m2": 20.8}, "ground_state": {"method": "r²SCAN", "program": "dft", "energy_above_hull_meV_per_atom": 76, "magnetic_order": "none"}, "notes_on_the_results": {"notes": ["The plasma frequency is 3.92 eV at 19° from a, 3.59 at 19° from the normal to the ab plane and 3.52 along b, with a root mean square of 3.68. On their own k-mesh, these sums have 0.46 states per eV and atom at the Fermi level.", "The resistivity times λ is 17.5 × 10⁻¹⁶ Ω m² at 22° from a, 18.5 along b and 20.8 at 19° from [10−1], with a harmonic mean of 18.8."]}, "run_times": {"this_property": ["r²SCAN single point with band energies, 7 runs (11 atoms, 200 k-points): from 11 s (bands at 95 k-points) to 47 s (bands at 1,806 k-points) on 16 vCPUs (AMD EPYC), summing to 2.2 min.", "BoltzTraP2, band interpolation and Boltzmann transport, 4 runs (11 atoms): from 4 s (5 bands, 95 irreducible k-points) to 15 s (6 bands, 1,806 irreducible k-points) on 4 vCPUs (AMD EPYC), summing to 30 s.", "Together these used 38 vCPU-minutes."]}}